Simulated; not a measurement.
{"formula": "La(H2PO2)3", "space_group": "P-1", "property": "surface energy and band edges", "of": {"face": "(0 1 0)", "termination": "HO, with H at 0.18 Å beneath it as cut"}, "method": {"name": "r²SCAN on a slab, with HSE06 for the band edges that are marked so", "program": "dft", "known_error": "In our tests on ten faces, ionisation energies were on average 0.4 eV off in HSE06 and 0.8 in r²SCAN, and up to 1.1 and 1.7 too low (MgO), and seven faces' affinities 0.3 and 0.4 eV off on average, and up to 0.9 and 1.2; the surface energy is untested."}, "notes": ["The cut breaks 3.5 P–O (1.51 Å) bonds per nm², for the two new faces together.", "The slab is bare and stoichiometric. A learned potential (PET-OMat) chose its cut and starting positions, from which r²SCAN relaxed it, with its middle held. A reconstruction may have been missed.", "The remaining notes are on the crystal's structure and ground state.", "The gap in r²SCAN is typically 20 to 30% too narrow, by our tests."], "caution": "Some of these results are doubtful; see the notes after them.", "values": {"surface_energy_J_per_m2": 0.16, "ionisation_energy_eV": 6.63, "electron_affinity_eV": 1.1, "ionisation_energy_hse06_eV": 7.31, "electron_affinity_hse06_eV": 0.31, "gap_at_face_eV": 5.53, "tensile_surface_stress_averaged_over_directions_N_per_m": 0.0, "outer_atoms_move_out_from_slab_middle_A": {"O": -0.28, "H": -0.01}}, "structure": {"cell": {"a": 6.783, "b": 7.097, "c": 8.862, "alpha": 82.21, "beta": 74.59, "gamma": 71.83}, "sites": [["La", "2i", 0.2288, 0.4203, 0.1441], ["H", "2i", 0.1241, 0.8469, 0.6756], ["H", "2i", 0.1551, 0.9366, 0.8975], ["H", "2i", 0.2927, 0.8232, 0.3349], ["H", "2i", 0.2966, 0.4121, 0.5577], ["H", "2i", 0.3334, 0.0917, 0.5604], ["H", "2i", 0.399, 0.1401, 0.8107], ["P", "2i", 0.1784, 0.2785, 0.5628], ["P", "2i", 0.2204, 0.7756, 0.802], ["P", "2i", 0.3969, 0.8624, 0.1792], ["O", "2i", 0.0166, 0.2873, 0.7191], ["O", "2i", 0.0951, 0.3086, 0.4165], ["O", "2i", 0.1245, 0.612, 0.893], ["O", "2i", 0.2814, 0.0651, 0.1198], ["O", "2i", 0.4271, 0.6875, 0.0834], ["O", "2i", 0.4601, 0.7159, 0.7403]], "relaxed_in": "r²SCAN", "starting_structure": "a measured one from the Crystallography Open Database", "slab": {"atoms": 96, "thickness_A": 20.2, "surface_cell": {"a": 6.78, "b": 8.86, "gamma": 105.4}}}, "ground_state": {"method": "r²SCAN", "program": "dft", "energy_above_hull_meV_per_atom": 48, "magnetic_order": "none"}, "notes_on_the_results": {"notes": ["Relaxing forms new P–O bonds of 1.50 Å in place of severed ones.", "It moves H atoms by up to 2.3 Å, so the values are of a face that has rearranged, and may no longer end as it was cut."]}, "run_times": {"this_property": ["The learned potential PET-OMat, first guess at the structure, which DFT may not use (32 atoms): 10 s on 4 vCPUs (AMD EPYC).", "The learned potential PET-OMat, screening and relaxations of candidate slabs, 4 runs: from 5.0 min (at most 128 atoms, 1 face) to 28 min (at most 128 atoms, 16 faces) on 16 vCPUs, summing to 49 min.", "r²SCAN relaxation in a fixed cell, 8 runs (cell with vacuum): from 17 s (64 atoms, 6 k-points, 7 steps) to 74 s (96 atoms, 6 k-points, 7 steps) on 16 vCPUs, summing to 5.6 min.", "r²SCAN single point, 15 runs: from 6 s (32 atoms, 36 k-points) to 50 s (96 atoms, 9 k-points, cell with vacuum) on 16 vCPUs (Intel Xeon), summing to 5.1 min.", "r²SCAN single point with band energies, 4 runs (96 atoms, 9 k-points, cell with vacuum): from 48 s to 88 s (both of those: bands at 20 k-points) on 16 vCPUs (Intel Xeon), summing to 4.2 min.", "r²SCAN single point with band energies, 2 runs (32 atoms, 18 k-points, bands at 1 k-point): 20 s each on 4 vCPUs (Intel Xeon).", "HSE06 single point with band energies (32 atoms, 18 k-points, bands at 2 k-points): 16 s on 16 vCPUs (Intel Xeon).", "HSE06 single point, 4 runs (64 atoms, 4 k-points, cell with vacuum): 47 to 96 s each on 16 vCPUs (Intel Xeon), summing to 4.5 min.", "Together these used 18 vCPU-hours.", "These runs were for 4 cuts of its faces together."]}}